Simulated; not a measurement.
{"formula": "MgTiPt4Zn2", "space_group": "P4/mmm", "property": "plasma frequency and Fermi velocity", "method": {"name": "r²SCAN", "program": "The DFT code and BoltzTraP2 26.3.1", "known_error": "In our tests on 28 metals, its plasma frequencies missed the measured ones by 13% in the median and were mostly too high, most of all in the magnets Fe and FeSn, at 1.7 and 2.6 times the measured."}, "notes": ["BoltzTraP2 interpolated the bands from 396 irreducible k-points. The sums over the Fermi surface are at 300 K, without spin–orbit coupling. The plasma frequency is Drude's, unscreened. All electrons are taken to have one mean free path λ, which isn't calculated. Correlations that make electrons heavier are left out."], "values": {"plasma_frequency_eV": 5.19, "rms_fermi_velocity_1e5_m_per_s": 6.68, "resistivity_times_mean_free_path_1e-16_ohm_m2": 12.7, "lowest_plasma_frequency_eV": 1.91, "highest_plasma_frequency_eV": 6.21, "resistivity_times_mean_free_path_along_best_axis_1e-16_ohm_m2": 9.07, "resistivity_times_mean_free_path_along_worst_axis_1e-16_ohm_m2": 65.5}, "structure": {"cell": {"a": 4.547, "c": 5.739}, "sites": [["Mg", "1a", 0, 0, 0], ["Ti", "1d", 0.5, 0.5, 0.5], ["Pt", "4i", 0, 0.5, 0.2509], ["Zn", "1b", 0, 0, 0.5], ["Zn", "1c", 0.5, 0.5, 0]], "relaxed_in": "r²SCAN", "starting_structure": "a calculated one from the Open Quantum Materials Database"}, "ground_state": {"method": "r²SCAN", "program": "dft", "energy_above_hull_meV_per_atom": 32, "magnetic_order": "none"}, "notes_on_the_results": {"notes": ["The plasma frequency is 6.21 eV in the ab plane and 1.91 along c, with a root mean square of 5.19. On their own k-mesh, these sums have 0.34 states per eV and atom at the Fermi level.", "The resistivity times λ is 9.07 × 10⁻¹⁶ Ω m² in the ab plane and 65.5 along c, with a harmonic mean of 12.7."]}, "run_times": {"this_property": ["r²SCAN single point with band energies, 2 runs (8 atoms, 360 k-points): 14 s (bands at 70 k-points) and 17 s (bands at 165 k-points) on 4 vCPUs (AMD EPYC).", "r²SCAN single point with band energies, 3 runs (8 atoms, 360 k-points): from 10 s to 14 s (both of those: bands at 320 k-points) on 16 vCPUs (AMD EPYC), summing to 37 s.", "BoltzTraP2, band interpolation and Boltzmann transport, 3 runs (8 atoms, 5 bands): from 8 s (70 irreducible k-points) to 9 s (396 irreducible k-points) on 4 vCPUs (AMD EPYC), summing to 25 s.", "Together these used 14 vCPU-minutes."]}}